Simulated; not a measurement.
{"formula": "RbBe2CrF8", "space_group": "R-3", "property": "magnetocrystalline anisotropy and orbital moments", "method": {"name": "r²SCAN with spin–orbit coupling, in the projected form, by second variation", "program": "dft", "known_error": "On insulators with first-row d³ or high-spin d⁵ ions in our tests, it missed the measured anisotropy by up to 0.35 meV per magnetic atom. On eight of those in the DFT code, second variation missed by up to 0.13 meV, which was half of that crystal's measured value, and gave the wrong sign for one with a tiny anisotropy. r²SCAN has no unique form for spins that can tilt. On 60 random magnets with small cells, in the DFT code but with older PAW data and coarser k-meshes, the spin–orbit part in its multicollinear form, which we trust less, differed from the projected form's by a median of 21%, and had the other sign for 6. In the projected form, second variation came within 10% of self-consistent runs for 56 of the 58 of those that had both."}, "notes": ["These values belong to the calculated collinear order, which may well not be the real one, and another order would have others.", "The anisotropy is for 0 K, and includes the dipolar energy. We haven't tested the orbital moments against measurements.", "The remaining notes are on the crystal's structure and ground state.", "In our tests on five chlorides and bromides, the gap in r²SCAN with a U was up to 1.5 eV too narrow. We have tested no fluoride, whose gap may be several eV too narrow.", "r²SCAN+U can choose the wrong magnetic order, or give one to a crystal that really has none."], "caution": "Some of these results are doubtful; see the notes after them.", "values": {"anisotropy_constant_MJ_per_m3": -0.029, "anisotropy_energy_meV_per_magnetic_atom": -0.029, "easy_plane_at_right_angles_to": "c", "direction_is_clear_of_the_known_error": false, "spin_magnetisation_T": 0.22, "orbital_moments_μB": {"spins along c": {"Cr": -0.025}, "spins along a": {"Cr": -0.026}}}, "structure": {"cell": {"a": 4.778, "c": 24.465}, "sites": [["Rb", "3a", 0, 0, 0], ["Be", "6c", 0, 0, 0.236], ["Cr", "3b", 0, 0, 0.5], ["F", "6c", 0, 0, 0.2966], ["F", "18f", 0.0099, 0.3782, 0.8795]], "relaxed_in": "r²SCAN+U (U = 1 eV on Cr)", "starting_structure": "a calculated one from the Alexandria database"}, "ground_state": {"method": "r²SCAN+U", "program": "dft", "energy_above_hull_meV_per_atom": 6, "magnetic_order": "ferromagnetic", "kind_of_order_is_decided_in_this_method": false}, "notes_on_the_results": {"notes": ["Spin–orbit coupling is added to the collinear state by second variation. In r²SCAN the spin moments within atomic spheres are Cr 2.41 μB. This calculation leaves out the U, so its moments and gap differ from the ground state's. Without spin–orbit coupling, and on a rough k-mesh, the gap is about 3.8 eV.", "The spins come out lying in the plane at right angles to c. Along c they cost 0.0291 meV per magnetic atom more, so K = −0.0289 MJ/m³. K is less than semilocal functionals usually miss by in an insulator, so which direction is easier isn't settled.", "In meV per magnetic atom, the energy along a less that along c is made of −0.0119 from spin–orbit coupling in second variation and −0.0173 from the dipolar fields between the atoms (without a sample's shape). Half the change in each element's spin–orbit energy is Rb −0.0001, Be +0.0000, Cr −0.0127, F +0.0009. That splits what two elements cause together equally between them, and would add up to the first part if second order were exact.", "Orbital moments are means over a site's atoms, projected on orthogonalised (Löwdin) atomic orbitals, in second variation, and positive where parallel to the atom's spin.", "The anisotropy field 2|K|/M would be 0.335 T, but no field, magnetic hardness or energy product is given as a value, since K's sign isn't settled.", "The dipolar part is summed over the spin density of the run without spin–orbit coupling. It leaves out each atom's field on itself, taking an atom to be all the points that lie nearest to it. With touching spheres as the atoms, it would be −0.0189 meV per magnetic atom, in place of −0.0173.", "In its projected form, r²SCAN sees the spin density only along the direction that is being tested, so a tilt of the spins away from that direction has no exchange field.", "The finest k-mesh has 512 points, with a smearing of 0.05 eV. The directions are compared by their free energies at that smearing. The PAW data and the cutoff, of 627 eV, are the defaults of the DFT code.", "The remaining notes are on the crystal's structure and ground state.", "The magnetic order is undecided, since the lowest states are too close to rank with confidence."]}, "run_times": {"this_property": ["r²SCAN single point (12 atoms, 64 k-points, spin-polarised): 13 s on 4 vCPUs (Intel Xeon).", "NumPy and SciPy, dipolar sum over the spin density: 10 s on 4 vCPUs (Intel Xeon).", "r²SCAN single point with force-theorem magnetic anisotropy, continued from the converged state, 2 runs (12 atoms, 64 k-points, spin-polarised): 29 s and 76 s (512-point k-mesh for the non-self-consistent bands) on 4 vCPUs (Intel Xeon).", "Together these used 8.5 vCPU-minutes."]}}